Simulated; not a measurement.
{"formula": "NbV4Fe5", "space_group": "P4/mmm", "property": "optical response and colour of a metal", "method": {"name": "r²SCAN", "program": "dft", "known_error": "In our tests on 21 metals, its reflectance near 633 nm missed the measured one by 4 percentage points in the median, but by 19 to 28 in copper, TiN and AuAl₂, and in an earlier test by 38 in VN."}, "notes": ["The spectrum is that of independent particles, without local fields or spin–orbit coupling. The free electrons' damping isn't calculated, but taken as 0.1 eV. The transitions between bands are smeared by 0.1 eV, and their lifetimes, which would smooth peaks and dips, are left out.", "A reflectance is a flat surface's at normal incidence, and the colour is that of its mirror reflection in daylight. They and ε are means over polarisations. The film is free-standing and has that mean ε, and the sunlight is AM1.5G. The sphere is far smaller than the wavelength, and a value for a range is a mean over photon energy. The dip is the lowest clear local minimum from 390 to 750 nm, and its place is only rough.", "These are the figures of the magnetic order that is given, and can change much with that order. The plasma energy and colour can be far off if the moments are false.", "The lowest plasmon is taken as the first energy at which ε₁ rises through zero with an ε₂ under 2, or under 5 if that zero is sharp. The strongest peak of energy loss can lie far higher. Over 8 eV ε₁ often grazes zero, so the plasmon can be many eV wide, and another zero could have counted. Its energy hasn't been tested against measurement.", "The remaining notes are on the crystal's structure and ground state.", "r²SCAN puts the magnetic metals Cr, Fe and Co too low in energy beside many of their compounds, so one that has been made can seem unstable, most of all where that element is among its competing phases.", "r²SCAN can give a metal moments that are too large, or that the real one lacks, and can choose the wrong order."], "values": {"unscreened_plasma_energy_of_free_electrons_eV": 4.31, "least_unscreened_plasma_energy_over_polarisations_eV": 2.98, "polarisation_of_plasmon_and_onset": "across c", "lowest_plasmon_eV": 16.58, "interband_onset_eV": null, "reflectance_percent": {"450 nm": 52, "550 nm": 48, "633 nm": 52, "650 nm": 53}, "permittivity_at_633_nm": {"ε1": 0.82, "ε2": 18}, "dip_in_reflectance": {"wavelength_nm": 560, "reflectance_percent": 48}, "interband_ε2": {"0.5 eV": 92, "0.75 eV": 43, "1 eV": 29, "1.25 eV": 28, "1.5 eV": 27, "2 eV": 18, "3 eV": 23, "5 eV": 9.8}, "colour_CIELAB": {"L*": 75, "a*": 3, "b*": -3, "C*": 4}, "sunlight_absorbed_by_an_opaque_piece_percent": 40, "daylight_through_a_10_nm_film_percent": 24, "width_of_hyperbolic_range_eV": 0.0, "absorption_of_a_small_sphere_in_water_um2_per_um3": {"400 to 700 nm": 11, "700 to 1350 nm": 5.3}, "mean_interband_ε2_from_800_to_2500_nm": 38}, "structure": {"cell": {"a": 2.941, "c": 15.07}, "sites": [["Nb", "1a", 0, 0, 0], ["V", "2g", 0, 0, 0.2068], ["V", "2g", 0, 0, 0.4023], ["Fe", "1d", 0.5, 0.5, 0.5], ["Fe", "2h", 0.5, 0.5, 0.1154], ["Fe", "2h", 0.5, 0.5, 0.3056]], "relaxed_in": "r²SCAN", "starting_structure": "a calculated one from the Alexandria database"}, "ground_state": {"method": "r²SCAN", "program": "dft", "energy_above_hull_meV_per_atom": 79, "magnetic_order": "ferrimagnetic"}, "notes_on_the_results": {"notes": ["The free electrons' plasma energy is 4.31 eV (4.8 across c and 3.0 along c). The plasmon is given for light polarised across c, where the crystal conducts best. That polarisation's ε₁ first rises through zero at 1.92 eV, but with an ε₂ of 19 that is too damped to count as a plasmon. The lowest zero that is sharp, or has little loss, is the plasmon at 16.58 eV.", "Up to 8 eV, the mean ε₂ of the transitions between bands has local peaks of 25 at 3.3 eV and 5.3 at 7.1 eV. For light polarised across c, the ε₂ of the transitions between bands is already over 1 at 0.3 eV, the lowest energy that is looked at, so no onset is given. A clear window, in which it stays under 1 just above the plasmon, is looked for only where the plasmon lies under 5 eV.", "At 633 nm, depending on the polarisation, it reflects 52% across c and 50% along c, a contrast of 2 points.", "The absorption of a small sphere of it in water has no strong, clear peak between 0.5 and 5 eV, but rises to 48 μm² per μm³ by 5 eV. The sphere's plasmon needs ε₁ near −3.5 and a small ε₂."]}, "run_times": {"this_property": ["r²SCAN single point with independent-particle optics (10 atoms, 676 k-points, 338-point k-mesh for the optics, 170 bands, k·p interpolation between the k-points, spin-polarised): 4.0 min on 4 vCPUs (Intel Xeon)."]}}